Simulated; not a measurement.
{"material": "amorphous SiO₂/largely crystalline HfO₂ with an oxide layer of 75% Y and 25% Li", "family": "dipole layers between amorphous silica and largely crystalline hafnia", "design": {"dopant": "Li", "codopant": "Y", "share": 75}, "added_cations_1e14_per_cm2": {"Li": 1.81, "Y": 5.44}, "method": "Learned potentials made this structure. NEP89 quenched the two films, and PET-MAD relaxed them, and then, with every mass set to 25 u, melted the middle of the stack at 5000 K, held it at 3200 K for 4.5 ps, cooled it to 1400 K in 9 ps and then to 100 K, and relaxed it. r²SCAN at 500 eV (PAW, Γ point, dipole correction) then relaxed it for up to 12 steps, towards 0.12 eV/Å. Atoms tagged 0 stayed where the potentials put them, and those tagged 2 moved as one body. The undoped stacks' and crystalline oxides' values were calculated beforehand in the DFT code, with the same PAW files. A threshold shift is the vacuum step of a blank, which is the same stack with a layer of HfO₂, less this stack's.", "check_against_measurements": "This method missed its check: for six elements, differences between mean shifts were 0.32 V off, where 0.25 was allowed and predicting no change gives 0.44. That supports a large change's direction, and not its size. The other quantities are unchecked. No measured shift was compared for Li. Measured with Y alone, in other stacks: −0.14 V for 0.1 nm of its oxide, and −0.22 V for 0.7 nm (Zheng et al., IEEE Transactions on Electron Devices, 2022).", "limits": "There is no silicon channel, gate metal or fixed charge, and the layer was put at the interface by hand. The potentials have no explicit long-range electrostatics. PET-MAD's energies favour large dipoles more than r²SCAN's do, so it probably exaggerates differences between layers. The slab's free faces can set its gap. The melt's height is fixed by an assumed volume for each oxide, which the added thickness mostly repeats.", "note": "This is one small glass. Its step scatters from glass to glass by 0.6 to 1.2 V, depending on the layer, so only the mean of many is a prediction. A state's shares are as the DFT code divides it among the atoms, and another division would give other shares.", "zero_of_the_shifts": "The blank only adds HfO₂ to HfO₂, which should shift nothing, yet its vacuum step lies 0.26 ± 0.05 V from that of the stack with no layer, for an unknown cause. So the zero of these shifts is unsure by about that much, and those from the blank were mostly more negative than the measured ones.", "threshold_shift_of_all_cells_V": {"mean": -0.529, "standard_error": 0.073, "cells": 128, "mean_from_the_stack_with_no_layer": -0.265}, "r2SCAN": {"vacuum_step_hafnia_less_silica_eV": -1.383, "slab_gap_eV": 3.518, "highest_filled_state_shares": {"O": 0.96, "Si": 0.02, "Hf": 0.0, "Y": 0.01, "Li": 0.01}, "lowest_empty_state_shares": {"O": 0.39, "Si": 0.0, "Hf": 0.61, "Y": 0.0, "Li": 0.0}, "threshold_shift_V": -0.616, "largest_force_left_eV_per_angstrom": 0.871, "dopants": {"Li": {"effective_coordination_number": 2.73, "oxygen_bond_angstrom": 1.968, "share_of_its_oxygens_on_Si": 0.5, "share_of_its_oxygens_on_Hf": 0.67}, "Y": {"effective_coordination_number": 5.05, "oxygen_bond_angstrom": 2.259, "share_of_its_oxygens_on_Si": 0.52, "share_of_its_oxygens_on_Hf": 0.52}}, "Si_O_Si_bridges": 40, "oxygens_on_one_Si": 15, "O_O_bonds": 0}, "HSE06_on_that_structure": {"vacuum_step_hafnia_less_silica_eV": -1.532, "slab_gap_eV": 4.545}, "structure_from_the_learned_potentials": {"cell_angstrom": [10.5, 10.5, 29.0], "elements": "O O O O Si O O Si O O O Si O O Si O O Si O O O O O O O O O O Si O Si O Si O O Si O Si O O O O Si O Si O O Si O O Si Si Si O O Si O O O O O Si Si O Si Si O Si Si Si O O O O O O O O O O O Hf Hf O Hf Hf O O O O O O O O O O O O O Hf O Hf O Hf O O O Hf O O O O Hf O O O O O Hf O Hf O Hf Hf Hf Hf Hf Hf Hf Hf O O O Hf Hf O O Hf O O O Hf O Hf Y Y Y O O O O Li Y O O O Y Y O Li O O", "tags": "101111010100111100110011010010011000100010010101010101110000000101001001112111112221212111222121222222121211122211112212112111112122122222221112111111111111111111", "positions_angstrom": [[1.14, 1.905, 9.99], [8.316, 8.392, 5.569], [3.299, 5.251, 12.512], [2.128, 0.562, 12.515], [0.381, 3.07, 10.839], [7.693, 10.248, 16.537], [6.318, 6.711, 5.39], [3.073, 4.402, 11.069], [1.421, 1.264, 5.644], [5.578, 1.101, 10.72], [6.534, 1.057, 6.069], [5.37, 5.598, 6.082], [3.891, 9.665, 10.265], [3.911, 5.271, 9.925], [8.73, 9.258, 11.634], [0.102, 2.294, 12.264], [9.181, 1.003, 5.71], [1.27, 0.757, 8.941], [7.444, 9.96, 12.34], [7.303, 2.12, 18.18], [0.269, 9.429, 5.845], [5.67, 9.144, 5.877], [8.988, 7.793, 12.222], [3.194, 7.592, 8.873], [2.613, 5.385, 7.685], [7.447, 5.538, 12.326], [7.86, 4.992, 8.246], [8.038, 2.604, 7.427], [3.855, 4.593, 13.989], [3.978, 0.631, 5.845], [2.709, 4.539, 6.301], [9.182, 6.049, 10.315], [2.606, 8.645, 9.988], [3.137, 3.019, 6.598], [5.168, 0.045, 8.142], [8.206, 8.943, 8.469], [1.445, 9.714, 9.519], [0.126, 0.5, 6.228], [1.202, 4.577, 5.709], [2.591, 0.856, 8.014], [1.454, 4.307, 10.884], [9.595, 8.329, 7.891], [6.825, 8.054, 6.152], [2.528, 4.315, 14.913], [2.78, 1.459, 6.513], [3.699, 2.967, 11.207], [8.992, 4.563, 5.907], [8.871, 6.151, 11.984], [10.44, 6.802, 5.916], [4.866, 9.232, 12.972], [10.389, 5.257, 6.389], [0.536, 0.728, 12.731], [3.793, 6.082, 8.526], [10.033, 10.225, 11.858], [9.591, 3.57, 9.973], [6.3, 9.791, 13.478], [3.939, 5.173, 5.413], [8.042, 10.459, 7.904], [7.034, 8.044, 7.78], [0.086, 0.824, 7.84], [4.993, 6.322, 7.483], [9.786, 8.22, 6.275], [7.77, 4.099, 6.897], [8.26, 9.087, 10.057], [9.235, 4.966, 9.116], [4.928, 0.175, 9.686], [6.305, 4.276, 6.238], [5.329, 0.082, 6.519], [7.971, 8.79, 15.796], [7.97, 1.132, 6.792], [10.423, 5.112, 8.024], [2.345, 7.896, 11.359], [4.55, 5.846, 17.79], [9.741, 5.526, 17.899], [5.642, 7.121, 23.555], [9.733, 7.065, 19.994], [4.914, 3.596, 19.771], [2.589, 10.337, 15.825], [6.902, 10.41, 19.468], [1.851, 5.688, 17.608], [8.405, 1.87, 21.793], [1.685, 8.867, 23.182], [4.271, 0.118, 22.082], [4.422, 0.136, 19.993], [9.518, 3.62, 22.082], [5.663, 5.495, 19.444], [5.683, 5.364, 21.599], [10.359, 3.756, 16.084], [7.237, 5.124, 18.239], [6.844, 7.32, 19.552], [8.084, 7.116, 23.608], [2.832, 0.117, 23.606], [3.156, 5.368, 21.794], [1.712, 7.194, 19.729], [0.391, 7.12, 23.554], [1.868, 3.707, 19.423], [5.642, 3.617, 23.557], [0.434, 8.866, 21.597], [2.832, 3.617, 23.61], [1.684, 5.367, 23.182], [8.083, 0.117, 23.606], [6.937, 8.866, 23.183], [4.628, 5.946, 14.516], [1.685, 1.865, 23.182], [1.558, 8.683, 17.546], [0.433, 5.368, 21.596], [9.766, 0.202, 19.964], [0.482, 8.903, 19.45], [4.356, 7.128, 19.964], [3.155, 1.869, 21.793], [8.407, 8.867, 21.793], [8.404, 5.368, 21.792], [8.436, 6.975, 18.398], [4.927, 3.648, 16.389], [4.733, 1.247, 17.657], [1.722, 7.61, 14.542], [8.083, 3.619, 23.609], [5.683, 1.859, 21.6], [3.001, 7.216, 18.222], [0.432, 1.859, 21.598], [3.013, 0.096, 17.703], [7.588, 3.695, 15.928], [6.935, 1.866, 23.184], [5.535, 8.913, 19.534], [0.978, 9.218, 15.382], [0.647, 5.329, 19.418], [0.754, 1.975, 19.363], [8.898, 3.657, 17.441], [4.27, 3.619, 22.086], [5.675, 1.707, 19.382], [2.832, 7.117, 23.607], [5.683, 8.865, 21.599], [1.716, 0.064, 19.369], [9.521, 0.118, 22.081], [6.935, 5.367, 23.184], [3.155, 8.868, 21.792], [0.392, 3.619, 23.552], [4.27, 7.119, 22.083], [5.643, 0.119, 23.555], [0.391, 0.118, 23.554], [9.815, 3.609, 19.772], [8.494, 0.324, 18.323], [9.862, 1.758, 17.791], [9.521, 7.118, 22.08], [4.152, 1.352, 12.541], [6.138, 5.404, 16.086], [3.454, 7.583, 13.121], [4.816, 3.336, 13.666], [9.55, 8.577, 15.521], [4.277, 8.859, 17.944], [5.923, 0.768, 14.085], [0.518, 1.961, 16.001], [2.988, 3.828, 17.268], [10.034, 5.533, 12.974], [6.939, 8.76, 14.56], [9.306, 8.879, 18.242], [0.558, 5.385, 14.778], [6.159, 1.971, 15.942], [7.466, 7.452, 16.647], [6.271, 4.259, 12.407], [1.971, 1.888, 17.593], [0.286, 0.377, 14.334]]}, "structure_after_r2SCAN": {"cell_angstrom": [10.5, 10.5, 29.0], "elements": "O O O O Si O O Si O O O Si O O Si O O Si O O O O O O O O O O Si O Si O Si O O Si O Si O O O O Si O Si O O Si O O Si Si Si O O Si O O O O O Si Si O Si Si O Si Si Si O O O O O O O O O O O Hf Hf O Hf Hf O O O O O O O O O O O O O Hf O Hf O Hf O O O Hf O O O O Hf O O O O O Hf O Hf O Hf Hf Hf Hf Hf Hf Hf Hf O O O Hf Hf O O Hf O O O Hf O Hf Y Y Y O O O O Li Y O O O Y Y O Li O O", "tags": "101111010100111100110011010010011000100010010101010101110000000101001001112111112221212111222121222222121211122211112212112111112122122222221112111111111111111111", "positions_angstrom": [[1.222, 1.977, 9.917], [8.316, 8.392, 5.569], [3.34, 5.498, 12.337], [2.006, 0.317, 12.614], [0.481, 3.211, 10.676], [8.101, 10.732, 15.858], [6.318, 6.711, 5.39], [3.021, 4.527, 11.041], [1.421, 1.264, 5.644], [5.152, 1.299, 10.647], [6.534, 1.057, 6.069], [5.37, 5.598, 6.082], [3.866, 9.543, 10.2], [3.994, 5.206, 9.869], [8.76, 9.481, 11.523], [0.26, 2.542, 12.129], [9.181, 1.003, 5.71], [1.27, 0.757, 8.941], [7.436, 10.323, 11.926], [7.667, 2.743, 17.488], [0.269, 9.429, 5.845], [5.67, 9.144, 5.877], [9.046, 8.044, 12.168], [3.152, 7.575, 8.792], [2.613, 5.385, 7.685], [7.724, 5.846, 12.782], [7.86, 4.992, 8.246], [8.038, 2.604, 7.427], [4.232, 4.952, 13.692], [3.978, 0.631, 5.845], [2.709, 4.539, 6.301], [9.1, 6.018, 10.385], [2.521, 8.603, 9.891], [3.137, 3.019, 6.598], [5.168, 0.045, 8.142], [8.206, 8.943, 8.469], [1.399, 9.727, 9.492], [0.126, 0.5, 6.228], [1.202, 4.577, 5.709], [2.591, 0.856, 8.014], [1.439, 4.528, 10.609], [9.595, 8.329, 7.891], [6.825, 8.054, 6.152], [2.974, 4.672, 14.679], [2.78, 1.459, 6.513], [3.325, 3.042, 11.471], [8.992, 4.563, 5.907], [9.089, 6.4, 12.057], [10.44, 6.802, 5.916], [4.945, 9.615, 12.746], [10.389, 5.257, 6.389], [0.486, 1.0, 12.659], [3.793, 6.082, 8.526], [9.993, 10.511, 11.787], [9.597, 3.562, 9.902], [6.392, 10.2, 13.149], [3.939, 5.173, 5.413], [8.042, 10.459, 7.904], [7.034, 8.044, 7.78], [0.086, 0.824, 7.84], [4.993, 6.322, 7.483], [9.786, 8.22, 6.275], [7.77, 4.099, 6.897], [8.338, 9.072, 10.018], [9.235, 4.966, 9.116], [4.714, 0.236, 9.637], [6.305, 4.276, 6.238], [5.329, 0.082, 6.519], [8.424, 9.285, 15.142], [7.97, 1.132, 6.792], [10.423, 5.112, 8.024], [2.175, 7.822, 11.209], [4.936, 6.577, 17.093], [10.197, 6.214, 17.126], [5.963, 7.81, 22.826], [10.113, 7.714, 19.298], [5.236, 4.285, 18.997], [3.032, 11.138, 15.108], [7.242, 11.07, 18.753], [2.282, 6.29, 16.931], [8.725, 2.558, 21.064], [2.005, 9.555, 22.453], [4.592, 0.806, 21.353], [4.755, 0.83, 19.242], [9.839, 4.308, 21.353], [6.046, 6.188, 18.673], [6.004, 6.053, 20.87], [10.796, 4.278, 15.634], [7.708, 5.719, 17.666], [7.182, 8.009, 18.803], [8.405, 7.804, 22.879], [3.153, 0.806, 22.877], [3.476, 6.057, 21.065], [2.075, 7.882, 18.957], [0.712, 7.808, 22.825], [2.216, 4.375, 18.845], [5.963, 4.306, 22.828], [0.755, 9.554, 20.868], [3.153, 4.306, 22.88], [2.005, 6.056, 22.452], [8.404, 0.805, 22.877], [7.257, 9.555, 22.454], [4.95, 6.416, 13.911], [2.006, 2.554, 22.453], [1.941, 9.46, 16.83], [0.754, 6.057, 20.866], [10.092, 0.828, 19.268], [0.846, 9.572, 18.745], [4.68, 7.835, 19.236], [3.476, 2.557, 21.064], [8.727, 9.555, 21.064], [8.725, 6.057, 21.063], [8.829, 7.559, 17.742], [5.463, 4.473, 15.733], [5.05, 2.062, 16.968], [2.225, 8.102, 14.301], [8.404, 4.308, 22.88], [6.003, 2.548, 20.871], [3.404, 7.896, 17.46], [0.753, 2.547, 20.869], [3.385, 0.812, 17.052], [8.081, 4.262, 15.265], [7.256, 2.554, 22.455], [5.878, 9.578, 18.809], [1.423, 9.857, 14.801], [1.053, 6.002, 18.7], [1.111, 2.629, 18.692], [9.265, 4.258, 16.864], [4.59, 4.307, 21.357], [6.051, 2.382, 18.682], [3.153, 7.806, 22.878], [6.004, 9.554, 20.87], [2.074, 0.722, 18.715], [9.842, 0.807, 21.351], [7.256, 6.056, 22.455], [3.476, 9.556, 21.063], [0.713, 4.308, 22.822], [4.591, 7.808, 21.354], [5.963, 0.807, 22.826], [0.712, 0.806, 22.825], [10.145, 4.3, 19.049], [8.849, 0.916, 17.604], [10.215, 2.341, 17.178], [9.842, 7.807, 21.351], [4.004, 1.465, 12.704], [6.836, 6.071, 14.995], [3.65, 7.885, 12.721], [5.226, 3.738, 13.264], [9.986, 9.065, 14.776], [4.647, 9.566, 17.203], [6.038, 1.151, 13.763], [0.853, 2.533, 15.456], [3.612, 4.431, 16.843], [10.381, 5.928, 12.898], [7.183, 9.153, 14.093], [9.697, 9.487, 17.532], [1.058, 5.98, 14.673], [6.518, 2.715, 15.286], [7.995, 7.899, 15.938], [6.673, 4.417, 12.036], [2.366, 2.571, 17.017], [0.255, 1.038, 14.274]]}, "run_times": ["melt and quench of 2 cells with the learned potential PET-MAD, 64 runs (162 atoms): 1,920 to 5,790 s each on 4 vCPUs (AMD EPYC, Intel Xeon).", "r²SCAN relaxation, 128 runs (162 atoms): 92 to 1,271 s each on 16 vCPUs (AMD EPYC, Intel Xeon).", "HSE06 single point, 4 runs (162 atoms): 438 to 804 s each on 16 vCPUs (AMD EPYC, Intel Xeon)."]}